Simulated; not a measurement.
{"formula": "SrSnO3", "space_group": "Pnma", "property": "phonon spectrum", "method": {"name": "harmonic phonons by finite displacements in r²SCAN", "program": "The DFT code for the forces and phonopy 4.13 for the interpolation, with our own scripts for the force constants and sums", "known_error": "In our tests of r²SCAN on insulators without moments, the highest optical frequency at Γ, without any longitudinal shift, was typically 1.3% from the measured one (91 crystals) and the entropy at 298 K 1.2% (62), with nine in ten within about 6 and 4%, but one soft polar mode was 30% too low."}, "notes": ["The force constants are from frozen waves at 8 distinct wavevectors, on a superlattice that is at least 11 Å across.", "The LO–TO splitting is from Born charges and ε∞ found by perturbation theory with r²SCAN.", "The sums over the modes are given whether or not the crystal survives to each temperature, and leave out anharmonicity and thermal expansion.", "An instability between the calculated wavevectors could be missed, as could a weak one to a uniform strain.", "The Debye temperature is that of a Debye spectrum with the same mean frequency, and can lie far from the usual one, which rests on the sound waves.", "The dispersion's lines are in the reciprocal axes of the conventional cell, and run from Γ up to the wave that doubles the primitive cell. A point with * is interpolated, which is least sure for the lowest branches, and can make a real mode imaginary. At ζ = 0 the longitudinal modes have their shift for that direction.", "Wavevectors q are in the reciprocal axes of the conventional cell.", "The values leave out spin–orbit coupling.", "The remaining notes are on the crystal's structure and ground state.", "The gap in r²SCAN is typically 20 to 30% too narrow, by our tests."], "structure": {"cell": {"a": 5.73, "b": 8.087, "c": 5.721}, "sites": [["Sr", "4c", 0.0268, 0.25, 0.4944], ["Sn", "4a", 0, 0, 0], ["O", "4c", 0.4865, 0.25, 0.5673], ["O", "8d", 0.2178, 0.5354, 0.7174]], "relaxed_in": "r²SCAN", "starting_structure": "a measured one from the Crystallography Open Database"}, "values": {"has_imaginary_modes": false, "highest_frequency_cm-1": 751, "optical_frequencies_at_gamma_cm-1": [96, 98, 107, 116, 117, 118, 125, 130, 133, 133, 140, 146, 148, 152, 157, 158, 164, 175, 211, 222, 229, 233, 234, 242, 243, 260, 263, 263, 264, 264, 277, 281, 308, 321, 325, 325, 325, 335, 351, 372, 381, 395, 404, 431, 449, 500, 502, 505, 625, 626, 629, 635, 636, 642, 696, 731, 751], "frequencies_at_zone_boundary_cm-1": {"q = (0, 1/2, 0)": [70, 70, 71, 71, 114, 114, 114, 114, 116, 116, 129, 129, 130, 130, 152, 152, 169, 169, 179, 179, 182, 182, 217, 217, 236, 236, 240, 240, 260, 260, 268, 268, 277, 277, 295, 295, 320, 320, 328, 328, 362, 362, 393, 393, 415, 415, 439, 439, 502, 502, 565, 565, 625, 625, 639, 639, 713, 713, 746, 746], "q = (1/2, 0, 1/2)": [79, 79, 97, 97, 102, 102, 115, 115, 118, 118, 131, 131, 135, 135, 138, 138, 158, 158, 188, 188, 211, 211, 222, 222, 238, 238, 242, 242, 267, 267, 275, 275, 289, 289, 318, 318, 322, 322, 328, 328, 361, 361, 365, 365, 432, 432, 451, 451, 504, 504, 626, 626, 632, 632, 634, 634, 696, 696, 731, 731], "q = (0, 1/2, 1/2)": [79, 79, 93, 93, 94, 94, 109, 109, 117, 117, 125, 125, 153, 153, 168, 168, 181, 181, 189, 189, 196, 196, 211, 211, 212, 212, 219, 219, 261, 261, 261, 261, 298, 298, 303, 303, 319, 319, 320, 320, 362, 362, 363, 363, 442, 442, 444, 444, 573, 573, 577, 577, 581, 581, 585, 585, 742, 742, 743, 743], "q = (0, 0, 1/2)": [79, 79, 92, 92, 100, 100, 111, 111, 117, 117, 136, 136, 138, 138, 165, 165, 173, 173, 182, 182, 191, 191, 201, 201, 220, 220, 242, 242, 256, 256, 267, 267, 296, 296, 306, 306, 313, 313, 331, 331, 357, 357, 365, 365, 436, 436, 453, 453, 546, 546, 574, 574, 577, 577, 632, 632, 730, 730, 743, 743], "q = (1/2, 1/2, 0)": [86, 86, 86, 86, 100, 100, 100, 100, 123, 123, 123, 123, 168, 168, 168, 168, 187, 187, 187, 187, 207, 207, 207, 207, 232, 232, 232, 232, 254, 254, 254, 254, 292, 292, 292, 292, 336, 336, 336, 336, 365, 365, 365, 365, 424, 424, 424, 424, 580, 580, 580, 580, 586, 586, 586, 586, 741, 741, 741, 741], "q = (1/2, 0, 0)": [88, 88, 94, 94, 101, 101, 111, 111, 113, 113, 134, 134, 140, 140, 174, 174, 175, 175, 186, 186, 191, 191, 225, 225, 231, 231, 232, 232, 269, 269, 276, 276, 277, 277, 298, 298, 309, 309, 347, 347, 364, 364, 380, 380, 402, 402, 440, 440, 545, 545, 582, 582, 590, 590, 632, 632, 728, 728, 741, 741], "q = (1/2, 1/2, 1/2)": [96, 96, 96, 96, 102, 102, 102, 102, 119, 119, 119, 119, 147, 147, 147, 147, 193, 193, 193, 193, 199, 199, 199, 199, 241, 241, 241, 241, 273, 273, 273, 273, 303, 303, 303, 303, 322, 322, 322, 322, 359, 359, 359, 359, 441, 441, 441, 441, 559, 559, 559, 559, 630, 630, 630, 630, 725, 725, 725, 725]}, "dispersion_cm-1": {"(ζ, 0, 0)": {"ζ = 0": [0, 0, 0, 96, 98, 107, 117, 118, 121, 125, 130, 133, 133, 140, 146, 152, 157, 158, 165, 165, 175, 213, 222, 229, 234, 241, 243, 243, 260, 263, 263, 264, 266, 281, 308, 321, 325, 325, 325, 335, 351, 372, 380, 395, 401, 404, 431, 457, 500, 503, 505, 625, 629, 635, 636, 642, 696, 724, 731, 751], "ζ = 1/4*": [50, 55, 81, 100, 103, 104, 109, 115, 116, 126, 129, 135, 142, 143, 151, 156, 162, 166, 171, 178, 184, 205, 213, 229, 238, 242, 245, 252, 252, 265, 266, 266, 271, 283, 303, 307, 316, 322, 335, 339, 360, 368, 385, 388, 396, 405, 434, 451, 513, 527, 534, 592, 623, 630, 630, 634, 719, 725, 730, 749], "ζ = 1/2": [88, 88, 94, 94, 101, 101, 111, 111, 113, 113, 134, 134, 140, 140, 174, 174, 175, 175, 186, 186, 191, 191, 225, 225, 231, 231, 232, 232, 269, 269, 276, 276, 277, 277, 298, 298, 309, 309, 347, 347, 364, 364, 380, 380, 402, 402, 440, 440, 545, 545, 582, 582, 590, 590, 632, 632, 728, 728, 741, 741]}, "(0, ζ, 0)": {"ζ = 0": [0, 0, 0, 96, 98, 107, 116, 117, 118, 127, 130, 133, 133, 140, 148, 152, 157, 158, 164, 165, 175, 211, 222, 229, 233, 234, 243, 259, 263, 263, 264, 265, 277, 281, 281, 308, 321, 325, 325, 335, 351, 372, 381, 395, 404, 431, 432, 449, 500, 503, 505, 625, 626, 629, 636, 642, 696, 728, 731, 751], "ζ = 1/4*": [38, 39, 66, 90, 94, 110, 112, 114, 116, 128, 128, 130, 136, 146, 147, 153, 156, 164, 170, 173, 178, 201, 209, 233, 234, 236, 239, 254, 258, 263, 265, 268, 273, 281, 285, 306, 321, 322, 324, 333, 354, 369, 385, 401, 402, 427, 434, 446, 501, 504, 521, 609, 625, 626, 637, 641, 702, 724, 738, 750], "ζ = 1/2": [70, 70, 71, 71, 114, 114, 114, 114, 116, 116, 129, 129, 130, 130, 152, 152, 169, 169, 179, 179, 182, 182, 217, 217, 236, 236, 240, 240, 260, 260, 268, 268, 277, 277, 295, 295, 320, 320, 328, 328, 362, 362, 393, 393, 415, 415, 439, 439, 502, 502, 565, 565, 625, 625, 639, 639, 713, 713, 746, 746]}, "(0, 0, ζ)": {"ζ = 0": [0, 0, 0, 96, 98, 109, 116, 117, 118, 125, 130, 133, 133, 140, 146, 148, 152, 158, 165, 169, 175, 211, 223, 229, 233, 234, 243, 260, 262, 263, 263, 265, 272, 277, 281, 308, 321, 325, 325, 330, 351, 372, 381, 395, 404, 431, 449, 454, 500, 503, 505, 625, 626, 629, 635, 636, 696, 730, 731, 751], "ζ = 1/4*": [49, 52, 83, 102, 103, 105, 109, 110, 114, 126, 130, 134, 137, 145, 150, 151, 154, 157, 167, 168, 182, 207, 212, 221, 240, 241, 244, 248, 248, 254, 257, 278, 279, 286, 297, 309, 319, 320, 323, 334, 348, 357, 374, 389, 415, 441, 448, 455, 513, 524, 529, 597, 612, 613, 630, 634, 722, 730, 731, 750], "ζ = 1/2": [79, 79, 92, 92, 100, 100, 111, 111, 117, 117, 136, 136, 138, 138, 165, 165, 173, 173, 182, 182, 191, 191, 201, 201, 220, 220, 242, 242, 256, 256, 267, 267, 296, 296, 306, 306, 313, 313, 331, 331, 357, 357, 365, 365, 436, 436, 453, 453, 546, 546, 574, 574, 577, 577, 632, 632, 730, 730, 743, 743]}}, "density_of_states": {"bin_width_cm-1": 40, "percent_of_modes": [0, 2, 13, 10, 10, 9, 9, 9, 7, 4, 4, 3, 1, 3, 3, 6, 0, 1, 6]}, "mean_frequency_cm-1": 311, "mean_frequency_by_element_cm-1": {"Sr": 136, "Sn": 222, "O": 400}, "debye_temperature_of_the_mean_frequency_K": 597, "widest_gap_cm-1": 54, "branch_groups": [{"branches": 48, "range_cm-1": [0, 457], "kinetic_energy_percent": {"O": 51, "Sr": 25, "Sn": 24}}, {"branches": 8, "range_cm-1": [500, 642], "kinetic_energy_percent": {"O": 97}}, {"branches": 4, "range_cm-1": [696, 751], "kinetic_energy_percent": {"O": 97}}], "zero_point_energy_meV_per_atom": 57.9, "vibrational_free_energy_meV_per_atom": {"50 K": 58, "100 K": 56, "200 K": 45, "298 K": 26, "600 K": -71, "1000 K": -255}, "vibrational_entropy_J_per_K_mol_atoms": {"50 K": 1.4, "100 K": 5.8, "200 K": 15.0, "298 K": 22.4, "600 K": 37.8, "1000 K": 50.1}, "isochoric_heat_capacity_J_per_K_mol_atoms": {"50 K": 3.5, "100 K": 9.6, "200 K": 16.8, "298 K": 20.2, "600 K": 23.5, "1000 K": 24.4}, "isochoric_specific_heat_at_298_K_J_per_g_K": 0.396, "mean_on_site_force_constant_N_per_m": {"Sr": 114, "Sn": 428, "O": 183}, "rms_displacement_along_one_axis_at_298_K_Å": {"Sr": 0.082, "Sn": 0.053, "O": 0.087}, "rms_displacement_along_one_axis_at_0_K_Å": {"Sr": 0.04, "Sn": 0.028, "O": 0.059}, "rms_displacement_by_axis_at_298_K_Å": {"Sr": {"a": 0.084, "b": 0.08, "c": 0.08}, "Sn": {"a": 0.053, "b": 0.053, "c": 0.053}, "O": {"a": 0.09, "b": 0.087, "c": 0.084}}}, "ground_state": {"method": "r²SCAN", "program": "dft", "energy_above_hull_meV_per_atom": 0, "magnetic_order": "none"}, "notes_on_the_results": {"notes": ["The optical frequencies at Γ are without the shift of the longitudinal modes, which takes none above the highest.", "The zone's boundary is listed only where a wave doubles the cell. The softest mode there has 49% of its kinetic energy on Sr, 36% on Sn and 15% on O, and moves the atoms mostly along a. Sr moves furthest."]}, "run_times": {"this_property": ["r²SCAN single point (20 atoms, 64 k-points): 16 s on 4 vCPUs (AMD EPYC).", "r²SCAN single point, 80 runs: from 6 s (20 atoms, 64 k-points) to 23 s (40 atoms, 32 k-points) on 16 vCPUs (AMD EPYC), summing to 20 min.", "r²SCAN DFPT permittivity and Born charges with their ground state (20 atoms, 72 k-points, further k-points of its own for the field's response): 45 s on 16 vCPUs (Intel Xeon).", "phonopy, phonon spectrum and thermal properties from given force constants (20 atoms): 4 s on 4 vCPUs (AMD EPYC).", "phonopy, phonon density of states from given force constants (20 atoms): 2 s on 4 vCPUs (AMD EPYC).", "phonopy, phonon dispersion from given force constants (20 atoms): 2 s on 4 vCPUs (AMD EPYC).", "Together these used 5.7 vCPU-hours."]}}